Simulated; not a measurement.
{"formula": "TaVRhPt", "space_group": "Pmmm", "property": "Bader charges", "method": {"name": "r²SCAN, with Bader's analysis of the density", "program": "our DFT code", "known_error": "In our tests on over 100 crystals, our DFT code's and VASP's mean charges of an element differed by 0.01 e in the median, and by about 0.3 e at most, in perchlorates, where our DFT code's match a calculation with all the electrons."}, "notes": ["A Bader charge is not an oxidation state: in a salt it's usually smaller, and in an alloy it also counts how the atoms share the space.", "Our own script averages the atoms' charges, and gives any maximum of the density on a bond between two like atoms of a non-metal or metalloid to those atoms.", "Electrons between the atoms, as in an electride, count as an atom's unless the density has a maximum there.", "The values leave out spin–orbit coupling.", "The remaining notes are on the crystal's structure and ground state.", "r²SCAN can give a metal moments that are too large, or that the real one lacks, and can choose the wrong order."], "values": {"mean_charges_e": {"Ta": 1.26, "V": 1.04, "Rh": -0.86, "Pt": -1.44}, "mean_basin_volumes_Å3": {"Ta": 13.4, "V": 10.1, "Rh": 16.8, "Pt": 19.6}}, "structure": {"cell": {"a": 3.888, "b": 3.882, "c": 3.96}, "sites": [["Ta", "1a", 0, 0, 0], ["V", "1d", 0.5, 0, 0.5], ["Rh", "1f", 0.5, 0.5, 0], ["Pt", "1g", 0, 0.5, 0.5]], "relaxed_in": "r²SCAN", "starting_structure": "a calculated one from the Alexandria database"}, "ground_state": {"method": "r²SCAN", "program": "our DFT code", "energy_above_hull_meV_per_atom": 10, "magnetic_order": "antiferromagnetic"}, "run_times": {"this_property": ["Our DFT code, r²SCAN single point with Bader charges (16 atoms, 864 k-points, spin-polarised): 2.6 min on 16 vCPUs (AMD EPYC)."]}}